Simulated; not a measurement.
{"formula": "BaPdBr5", "space_group": "C2/c", "property": "electric field gradients and quadrupole couplings", "method": {"name": "r²SCAN+rVV10", "program": "dft", "known_error": "These runs use's own PAW data, which differ from the ground state's."}, "notes": ["The gradients are for atoms at rest. Vzz is the tensor's principal value of largest size. A coupling is the size of eQVzz/h, for the isotope's tabulated quadrupole moment Q (Stone, IAEA, INDC(NDS)-0833, 2021). A site's number counts its element's sites in the structure's order."], "caution": "Some of these results are doubtful; see the notes after them.", "structure": {"cell": {"a": 11.764, "b": 6.86, "c": 10.997, "beta": 113.56}, "sites": [["Ba", "4e", 0, 0.4833, 0.25], ["Pd", "4a", 0, 0, 0], ["Br", "4e", 0, 0.9722, 0.25], ["Br", "8f", 0.1237, 0.3017, 0.5483], ["Br", "8f", 0.1873, 0.1979, 0.115]], "relaxed_in": "r²SCAN+rVV10", "starting_structure": "a calculated one from the Alexandria database"}, "values": {"sites": {"Ba": {"Vzz_1e21_V_per_m2": -5.8, "asymmetry": 0.88, "isotope": "137Ba", "quadrupole_coupling_size_MHz": 33.1, "highest_NQR_line_MHz": 18.6}, "Pd": {"Vzz_1e21_V_per_m2": null}, "Br1": {"Vzz_1e21_V_per_m2": 49.5, "asymmetry": 0.34, "Vzz_axis": "along c (towards a neighbouring Pd)", "isotope": "79Br", "quadrupole_coupling_size_MHz": 369, "highest_NQR_line_MHz": 188}, "Br2": {"Vzz_1e21_V_per_m2": 41.6, "asymmetry": 0.23, "Vzz_axis": "towards a neighbouring Pd", "isotope": "79Br", "quadrupole_coupling_size_MHz": 311, "highest_NQR_line_MHz": 157}, "Br3": {"Vzz_1e21_V_per_m2": 45.1, "asymmetry": 0.26, "Vzz_axis": "towards a neighbouring Pd", "isotope": "79Br", "quadrupole_coupling_size_MHz": 336, "highest_NQR_line_MHz": 170}}}, "ground_state": {"method": "r²SCAN+rVV10", "program": "dft", "energy_above_hull_meV_per_atom": 31, "magnetic_order": "none"}, "notes_on_the_results": {"notes": ["In 10²¹ V/m², Vzz comes out as −3.21 (asymmetry 0.20) at Pd. That isn't given as a value, since it's what is left of large parts that cancel, on which our codes have disagreed.", "By Löwdin's projections in the DFT code, Br1's p orbital along the axis of Vzz holds 1.52 electrons, and the two across it 1.89 each on average; Br2's p orbital along the axis of Vzz holds 1.55 electrons, and the two across it 1.87 each on average; Br3's p orbital along the axis of Vzz holds 1.53 electrons, and the two across it 1.90 each on average. These counts move charge from anions to cations, so they compare only between sites with like neighbours, and to about 0.03 electron. In our tests such counts followed large changes of a gradient, but not always those of about 10%.", "At Ba, a coarser mesh of k-points may change the gradient by up to a quarter, or by 0.04 × 10²¹ V/m² where it is small.", "Where the asymmetry is near 1, Vzz's sign and axis say little.", "The remaining notes are on the crystal's structure and ground state.", "The crystal's relaxation moved far from the starting structure.", "The crystal's strongest bonds, judged by their lengths, formed layers before its relaxation, and now form a three-dimensional network.", "The ground state's bands, in r²SCAN+rVV10, touch or overlap only slightly, and that functional can close a real gap."]}, "run_times": {"this_property": ["r²SCAN+rVV10 single point with electric field gradients (14 atoms, 500 k-points): 2.1 min on 4 vCPUs (Intel Xeon).", "r²SCAN+rVV10 single point with electric field gradients on a coarser k-mesh as a check (14 atoms, 240 k-points): 74 s on 4 vCPUs (Intel Xeon).", "r²SCAN+rVV10 single point (14 atoms, 240 k-points): 21 s on 16 vCPUs (Intel Xeon).", "Together these used 19 vCPU-minutes."]}}